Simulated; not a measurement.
{"formula": "LaTiN2", "space_group": "P4/nmm", "property": "band gap", "method": {"name": "HSE06, without phonons or spin–orbit coupling", "program": "dft", "known_error": "In our tests HSE06 closed several narrow gaps, of up to 0.3 eV, and an optical one of 0.75 eV. A zero can also be false where the real crystal has a lower symmetry."}, "notes": ["The calculation keeps the crystal's symmetry, so it could miss a gap that needs orbitals or charges to order, or atoms to pair."], "values": {"band_gap_eV": 0.0}, "structure": {"origin_choice": 2, "cell": {"a": 3.839, "c": 7.793}, "sites": [["La", "2c", 0.25, 0.25, 0.3472], ["Ti", "2c", 0.25, 0.25, 0.914], ["N", "2a", 0.75, 0.25, 0], ["N", "2c", 0.25, 0.25, 0.6702]], "relaxed_in": "r²SCAN", "starting_structure": "a calculated one from the Alexandria database"}, "ground_state": {"method": "r²SCAN", "program": "dft", "energy_above_hull_meV_per_atom": 56, "band_gap_eV": 0.0, "magnetic_order": "none"}, "run_times": {"this_property": ["HSE06 single point with band energies (8 atoms, 128 k-points, bands at 3 k-points): 17 s on 16 vCPUs (AMD EPYC).", "HSE06 single point (8 atoms, 128 k-points): 11 s on 16 vCPUs (AMD EPYC).", "Together these used 7.5 vCPU-minutes."]}}